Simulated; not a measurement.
{"formula": "Sc3IrAl3Si2", "space_group": "P-62m", "property": "Mössbauer parameters", "of": {"nucleus": "193Ir"}, "method": {"name": "r²SCAN", "program": "dft", "known_error": "These runs use's own PAW data, which differ from the ground state's."}, "notes": ["Spin–orbit coupling is left out, which can move the gradients at and beside Ir. In our tests it moved some heavy elements' by next to nothing, and Bi's in Bi₂Se₃ by over half."], "caution": "Some of these results are doubtful; see the notes after them.", "structure": {"cell": {"a": 6.604, "c": 4.063}, "sites": [["Sc", "3f", 0.4179, 0, 0], ["Ir", "1a", 0, 0, 0], ["Al", "3g", 0.7608, 0, 0.5], ["Si", "2d", "1/3", "2/3", 0.5]], "relaxed_in": "r²SCAN", "starting_structure": "a calculated one from the Alexandria database"}, "values": {"sites": {"Ir": {"isomer_shift_mm_per_s": 1.0, "quadrupole_splitting_mm_per_s": -0.06}}}, "ground_state": {"method": "r²SCAN", "program": "dft", "energy_above_hull_meV_per_atom": 0, "magnetic_order": "none"}, "notes_on_the_results": {"notes": ["The parameters are for atoms at rest. Velocities are for the γ ray of 73 keV. The splitting has the sign of eQVzz, for the ground level's tabulated quadrupole moment Q of +751 mb (Stone, IAEA, INDC(NDS)-0833, 2021).", "At Ir, a coarser mesh of k-points changes the quadrupole splitting by 0.03 mm/s.", "So its gradient, in 10²¹ V/m², isn't given as a value: Vzz = −0.37 along c and η = 0.", "By Löwdin's projections in the DFT code, Ir's d orbitals hold 8.16 electrons, and dxy + dx²−y² − (dxz + dyz)/2 − dz² is +0.09, with z along the axis of Vzz. These counts move charge from anions to cations, so they compare only between sites with like neighbours, and to about 0.03 electron. A positive imbalance makes Vzz more positive, but uneven p orbitals, which aren't counted, often outweigh it.", "The isomer shift is against Ir metal, from the density at the nucleus by a straight line that is fitted to the measured shifts of 7 sites. So few sites make the known error itself unsure, and five of them are complex ions, which we calculated in salts of our own choice."]}, "run_times": {"this_property": ["r²SCAN single point with electric field gradients (9 atoms, 2,940 k-points): 99 s on 4 vCPUs (Intel Xeon).", "r²SCAN single point with electric field gradients on a coarser k-mesh as a check (9 atoms, 1,600 k-points): 36 s on 4 vCPUs (Intel Xeon).", "r²SCAN single point (9 atoms, 768 k-points): 15 s on 4 vCPUs (AMD EPYC).", "Together these used 10 vCPU-minutes."]}}